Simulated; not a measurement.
{"formula": "Na3Sr3GaP4", "space_group": "P6_3mc", "property": "shifts of the vibrations at Γ with pressure", "method": {"name": "harmonic modes at Γ, from force constants by displacements in r²SCAN+rVV10, in cells with 2% less and more volume, with the shape and atoms relaxed", "program": "The DFT code, with our own scripts for the modes and their slopes", "known_error": "In our tests on 14 insulators without moments, half of 62 measured slopes, all under 10 cm⁻¹ per GPa, were met within 0.4, and nine in ten within 1.1."}, "notes": ["A Grüneisen parameter is −d ln ν/d ln V, and a slope is that times the frequency over the bulk modulus, both at zero pressure and 0 K.", "In our tests, two codes' Grüneisen parameters differed by up to 0.15 for lines above 170 cm⁻¹, and mostly by up to 0.4 for those from 90 to 150, and none under 90 was compared. For a line near 90 cm⁻¹ that pressure softens fast, they were −5.9 and −4.4.", "Polar modes are taken at their transverse frequencies."], "caution": "The crystal's structure or ground state is in some doubt; see the notes after the results.", "values": {"highest_mode_slope_cm-1_per_GPa": 7.1, "highest_mode_gruneisen_parameter": 0.97, "least_gruneisen_parameter_of_modes_from_50_cm-1": 0.5, "modes": [{"frequency_cm-1": 72, "symmetry": "E2", "allowed_in": "Raman", "gruneisen_parameter": 1.7, "slope_cm-1_per_GPa": 2.9, "kinetic_energy_and_motion": "Sr 89%"}, {"frequency_cm-1": 78, "symmetry": "E1", "allowed_in": "Raman and infrared", "gruneisen_parameter": 0.5, "slope_cm-1_per_GPa": 0.9, "kinetic_energy_and_motion": "Na 61%, Sr 33%"}, {"frequency_cm-1": 82, "symmetry": "E2", "allowed_in": "Raman", "gruneisen_parameter": 1.5, "slope_cm-1_per_GPa": 3.0, "kinetic_energy_and_motion": "Sr 66%, Na 32%"}, {"frequency_cm-1": 88, "symmetry": "B2", "allowed_in": "neither Raman nor infrared", "gruneisen_parameter": 1.4, "slope_cm-1_per_GPa": 2.9, "kinetic_energy_and_motion": "Sr 92%"}, {"frequency_cm-1": 92, "symmetry": "A2", "allowed_in": "neither Raman nor infrared", "gruneisen_parameter": 1.4, "slope_cm-1_per_GPa": 3.1, "kinetic_energy_and_motion": "Sr 98%"}, {"frequency_cm-1": 95, "symmetry": "E2", "allowed_in": "Raman", "gruneisen_parameter": 1.0, "slope_cm-1_per_GPa": 2.2, "kinetic_energy_and_motion": "Sr 53%, Na 24%"}, {"frequency_cm-1": 96, "symmetry": "B1", "allowed_in": "neither Raman nor infrared", "gruneisen_parameter": 0.9, "slope_cm-1_per_GPa": 2.0, "kinetic_energy_and_motion": "Sr 41%, Ga 32%, Na 18%"}, {"frequency_cm-1": 101, "symmetry": "E2", "allowed_in": "Raman", "gruneisen_parameter": 1.0, "slope_cm-1_per_GPa": 2.4, "kinetic_energy_and_motion": "Na 63%, Sr 31%"}, {"frequency_cm-1": 105, "symmetry": "A1", "allowed_in": "Raman and infrared", "gruneisen_parameter": 1.5, "slope_cm-1_per_GPa": 3.8, "kinetic_energy_and_motion": "Sr 49%, Ga 27%, Na 21%"}, {"frequency_cm-1": 109, "symmetry": "E1", "allowed_in": "Raman and infrared", "gruneisen_parameter": 1.1, "slope_cm-1_per_GPa": 2.8, "kinetic_energy_and_motion": "Na 60%, Sr 32%"}, {"frequency_cm-1": 117, "symmetry": "B1", "allowed_in": "neither Raman nor infrared", "gruneisen_parameter": 1.2, "slope_cm-1_per_GPa": 3.3, "kinetic_energy_and_motion": "Na 60%, Ga 31%"}, {"frequency_cm-1": 118, "symmetry": "A1", "allowed_in": "Raman and infrared", "gruneisen_parameter": 1.1, "slope_cm-1_per_GPa": 3.0, "kinetic_energy_and_motion": "Na 61%, Sr 34%"}, {"frequency_cm-1": 129, "symmetry": "E2", "allowed_in": "Raman", "gruneisen_parameter": 1.0, "slope_cm-1_per_GPa": 3.2, "kinetic_energy_and_motion": "Ga 31%, Sr 24%, Na 23%"}, {"frequency_cm-1": 132, "symmetry": "E1", "allowed_in": "Raman and infrared", "gruneisen_parameter": 1.3, "slope_cm-1_per_GPa": 4.1, "kinetic_energy_and_motion": "Sr 76%"}, {"frequency_cm-1": 136, "symmetry": "A1", "allowed_in": "Raman and infrared", "gruneisen_parameter": 1.4, "slope_cm-1_per_GPa": 4.5, "kinetic_energy_and_motion": "Sr 48%, Na 29%, Ga 21%"}, {"frequency_cm-1": 139, "symmetry": "B1", "allowed_in": "neither Raman nor infrared", "gruneisen_parameter": 1.3, "slope_cm-1_per_GPa": 4.5, "kinetic_energy_and_motion": "Na 50%, Sr 37%"}, {"frequency_cm-1": 141, "symmetry": "E1", "allowed_in": "Raman and infrared", "gruneisen_parameter": 1.6, "slope_cm-1_per_GPa": 5.5, "kinetic_energy_and_motion": "Na 44%, Sr 32%, P 23%"}, {"frequency_cm-1": 149, "symmetry": "E2", "allowed_in": "Raman", "gruneisen_parameter": 0.7, "slope_cm-1_per_GPa": 2.6, "kinetic_energy_and_motion": "Na 49%, P 28%"}, {"frequency_cm-1": 150, "symmetry": "E1", "allowed_in": "Raman and infrared", "gruneisen_parameter": 1.2, "slope_cm-1_per_GPa": 4.2, "kinetic_energy_and_motion": "Sr 53%, Ga 25%"}, {"frequency_cm-1": 159, "symmetry": "E2", "allowed_in": "Raman", "gruneisen_parameter": 1.6, "slope_cm-1_per_GPa": 6.0, "kinetic_energy_and_motion": "P 78%"}, {"frequency_cm-1": 162, "symmetry": "E1", "allowed_in": "Raman and infrared", "gruneisen_parameter": 0.9, "slope_cm-1_per_GPa": 3.6, "kinetic_energy_and_motion": "P 77%; turns GaP₄ groups"}, {"frequency_cm-1": 162, "symmetry": "A2", "allowed_in": "neither Raman nor infrared", "gruneisen_parameter": 1.3, "slope_cm-1_per_GPa": 4.9, "kinetic_energy_and_motion": "P 50%, Na 49%"}, {"frequency_cm-1": 165, "symmetry": "A1", "allowed_in": "Raman and infrared", "gruneisen_parameter": 1.1, "slope_cm-1_per_GPa": 4.5, "kinetic_energy_and_motion": "Na 69%"}, {"frequency_cm-1": 167, "symmetry": "B2", "allowed_in": "neither Raman nor infrared", "gruneisen_parameter": 1.0, "slope_cm-1_per_GPa": 3.9, "kinetic_energy_and_motion": "P 55%, Na 45%"}, {"frequency_cm-1": 177, "symmetry": "B1", "allowed_in": "neither Raman nor infrared", "gruneisen_parameter": 1.01, "slope_cm-1_per_GPa": 4.3, "kinetic_energy_and_motion": "Sr 52%, Na 43%"}, {"frequency_cm-1": 184, "symmetry": "B1", "allowed_in": "neither Raman nor infrared", "gruneisen_parameter": 0.88, "slope_cm-1_per_GPa": 3.9, "kinetic_energy_and_motion": "Sr 64%, Na 19%"}, {"frequency_cm-1": 196, "symmetry": "A1", "allowed_in": "Raman and infrared", "gruneisen_parameter": 1.45, "slope_cm-1_per_GPa": 6.8, "kinetic_energy_and_motion": "P 74%; bends GaP₄ groups"}, {"frequency_cm-1": 197, "symmetry": "E2", "allowed_in": "Raman", "gruneisen_parameter": 1.66, "slope_cm-1_per_GPa": 7.8, "kinetic_energy_and_motion": "P 75%, Na 18%"}, {"frequency_cm-1": 198, "symmetry": "E1", "allowed_in": "Raman and infrared", "gruneisen_parameter": 1.26, "slope_cm-1_per_GPa": 5.9, "kinetic_energy_and_motion": "P 69%, Na 30%; bends GaP₄ groups"}, {"frequency_cm-1": 212, "symmetry": "B1", "allowed_in": "neither Raman nor infrared", "gruneisen_parameter": 1.33, "slope_cm-1_per_GPa": 6.8, "kinetic_energy_and_motion": "P 77%, Ga 15%; bends GaP₄ groups"}, {"frequency_cm-1": 217, "symmetry": "E2", "allowed_in": "Raman", "gruneisen_parameter": 1.71, "slope_cm-1_per_GPa": 8.9, "kinetic_energy_and_motion": "Na 69%, Ga 16%"}, {"frequency_cm-1": 218, "symmetry": "E1", "allowed_in": "Raman and infrared", "gruneisen_parameter": 1.29, "slope_cm-1_per_GPa": 6.7, "kinetic_energy_and_motion": "P 64%, Na 16%; bends GaP₄ groups"}, {"frequency_cm-1": 235, "symmetry": "B2", "allowed_in": "neither Raman nor infrared", "gruneisen_parameter": 2.29, "slope_cm-1_per_GPa": 12.8, "kinetic_energy_and_motion": "Na 50%, P 42%"}, {"frequency_cm-1": 236, "symmetry": "A2", "allowed_in": "neither Raman nor infrared", "gruneisen_parameter": 2.17, "slope_cm-1_per_GPa": 12.2, "kinetic_energy_and_motion": "P 49%, Na 49%"}, {"frequency_cm-1": 238, "symmetry": "E1", "allowed_in": "Raman and infrared", "gruneisen_parameter": 1.84, "slope_cm-1_per_GPa": 10.5, "kinetic_energy_and_motion": "P 49%, Na 43%"}, {"frequency_cm-1": 254, "symmetry": "E2", "allowed_in": "Raman", "gruneisen_parameter": 1.06, "slope_cm-1_per_GPa": 6.4, "kinetic_energy_and_motion": "P 93%; bends GaP₄ groups"}, {"frequency_cm-1": 262, "symmetry": "A1", "allowed_in": "Raman and infrared", "gruneisen_parameter": 1.42, "slope_cm-1_per_GPa": 8.9, "kinetic_energy_and_motion": "P 89%; stretches Ga–P antisymmetrically"}, {"frequency_cm-1": 266, "symmetry": "B1", "allowed_in": "neither Raman nor infrared", "gruneisen_parameter": 1.31, "slope_cm-1_per_GPa": 8.3, "kinetic_energy_and_motion": "P 91%; stretches Ga–P antisymmetrically"}, {"frequency_cm-1": 290, "symmetry": "E2", "allowed_in": "Raman", "gruneisen_parameter": 1.35, "slope_cm-1_per_GPa": 9.4, "kinetic_energy_and_motion": "P 73%, Ga 21%; stretches Ga–P antisymmetrically"}, {"frequency_cm-1": 303, "symmetry": "E1", "allowed_in": "Raman and infrared", "gruneisen_parameter": 1.14, "slope_cm-1_per_GPa": 8.2, "kinetic_energy_and_motion": "P 70%, Ga 24%; stretches Ga–P antisymmetrically"}, {"frequency_cm-1": 306, "symmetry": "B1", "allowed_in": "neither Raman nor infrared", "gruneisen_parameter": 1.0, "slope_cm-1_per_GPa": 7.3, "kinetic_energy_and_motion": "P 96%; stretches Ga–P symmetrically"}, {"frequency_cm-1": 308, "symmetry": "A1", "allowed_in": "Raman and infrared", "gruneisen_parameter": 0.97, "slope_cm-1_per_GPa": 7.1, "kinetic_energy_and_motion": "P 98%; stretches Ga–P"}], "bulk_modulus_GPa": 42, "percent_change_of_axes_for_1_percent_of_volume": {"a": 0.34, "c": 0.31}}, "structure": {"cell": {"a": 9.335, "c": 7.356}, "sites": [["Na", "6c", 0.1342, 0.8658, 0], ["Sr", "6c", 0.4775, 0.5225, 0.3311], ["Ga", "2b", "1/3", "2/3", 0.7061], ["P", "2b", "1/3", "2/3", 0.0445], ["P", "6c", 0.1904, 0.8096, 0.6117]], "relaxed_in": "r²SCAN+rVV10", "starting_structure": "a measured one from the Crystallography Open Database"}, "ground_state": {"method": "r²SCAN+rVV10", "program": "dft", "energy_above_hull_meV_per_atom": 0, "magnetic_order": "none"}, "notes_on_the_results": {"notes": ["A separate calculation of its harmonic spectrum, by frozen waves, found no imaginary mode at its own wavevectors.", "The remaining notes are on the crystal's structure and ground state.", "At its size, the gap in r²SCAN+rVV10 is typically 20 to 40% too narrow, by our tests, and can be under half the real one."]}, "run_times": {"this_property": ["r²SCAN+rVV10 relaxation in a fixed cell, 5 runs (22 atoms, 80 k-points): from 16 s (1 step) to 30 s (4 steps) on 16 vCPUs (AMD EPYC), summing to 1.9 min.", "r²SCAN+rVV10 finite-difference Γ-point phonons with their ground state, 3 runs (22 atoms, 80 k-points): 4.7 to 6.8 min each on 16 vCPUs (Intel Xeon), summing to 17 min.", "Together these used 5.1 vCPU-hours."]}}